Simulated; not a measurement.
{"formula": "Rh5Pd", "space_group": "P4/mmm", "property": "plasma frequency and Fermi velocity", "method": {"name": "r²SCAN", "program": "The DFT code and BoltzTraP2 26.3.1", "known_error": "In our tests on 28 metals, its plasma frequencies missed the measured ones by 13% in the median and were mostly too high, most of all in the magnets Fe and FeSn, at 1.7 and 2.6 times the measured."}, "notes": ["BoltzTraP2 interpolated the bands from 3996 irreducible k-points. The sums over the Fermi surface are at 300 K, without spin–orbit coupling. The plasma frequency is Drude's, unscreened. All electrons are taken to have one mean free path λ, which isn't calculated. Correlations that make electrons heavier are left out."], "structure": {"cell": {"a": 2.697, "c": 11.477}, "sites": [["Rh", "1a", 0, 0, 0], ["Rh", "2g", 0, 0, 0.3272], ["Rh", "2h", 0.5, 0.5, 0.1657], ["Pd", "1d", 0.5, 0.5, 0.5]], "relaxed_in": "r²SCAN", "starting_structure": "a calculated one from the Alexandria database"}, "values": {"plasma_frequency_eV": 7.65, "rms_fermi_velocity_1e5_m_per_s": 4.6, "resistivity_times_mean_free_path_1e-16_ohm_m2": 4.24, "lowest_plasma_frequency_eV": 7.02, "highest_plasma_frequency_eV": 7.95, "resistivity_times_mean_free_path_along_best_axis_1e-16_ohm_m2": 3.88, "resistivity_times_mean_free_path_along_worst_axis_1e-16_ohm_m2": 5.18}, "ground_state": {"method": "r²SCAN", "program": "dft", "energy_above_hull_meV_per_atom": 37, "magnetic_order": "none"}, "notes_on_the_results": {"notes": ["The plasma frequency is 7.95 eV in the ab plane and 7.02 along c, with a root mean square of 7.65. On their own k-mesh, these sums have 1.47 states per eV and atom at the Fermi level.", "The resistivity times λ is 3.88 × 10⁻¹⁶ Ω m² in the ab plane and 5.18 along c, with a harmonic mean of 4.24."]}, "run_times": {"this_property": ["r²SCAN single point with band energies, 6 runs (6 atoms, 512 k-points): from 14 s (bands at 98 k-points) to 25 s (bands at 320 k-points) on 4 vCPUs (AMD EPYC), summing to 2.1 min.", "r²SCAN single point with band energies, 7 runs (6 atoms, 512 k-points): from 7 s to 12 s (both of those: bands at 999 k-points) on 16 vCPUs (AMD EPYC), summing to 69 s.", "BoltzTraP2, band interpolation and Boltzmann transport, 4 runs (6 atoms, 15 bands): from 11 s (98 irreducible k-points) to 37 s (1,467 irreducible k-points) on 4 vCPUs (AMD EPYC), summing to 82 s.", "BoltzTraP2, band interpolation and Boltzmann transport (6 atoms, 15 bands, 3,996 irreducible k-points): 2.2 min on 32 vCPUs (AMD EPYC).", "Together these used 1.7 vCPU-hours."]}}